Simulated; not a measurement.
{"formula": "TaNbCo6", "space_group": "Pmm2", "property": "magnetic ground state among collinear orders", "method": {"name": "r²SCAN", "program": "dft", "known_error": "On metals of V to Ni other than oxides and halides in our tests, it told rightly whether a magnet has a net moment or is an antiferromagnet in 82 of 96, made strong magnets' net moments 14% too large on average, and gave moments to 13 of 22 that have no magnetic order. Its competing phases and elements may have used any of our builds. Put on one zero, their energies agreed within 0.13 meV per atom in nine of ten, but about one magnetic run in fifty ended in another state."}, "notes": ["The moments are spins alone, and a site's is that within a sphere whose radius is about 0.4 of its atom's shortest bond.", "A label such as Co1 counts that element's sites, in the structure's order.", "The values with spin–orbit coupling rest on a further run, with no atom moved and the spins started along c. All the others leave it out.", "r²SCAN puts the magnetic metals Cr, Fe and Co too low in energy beside many of their compounds, so one that has been made can seem unstable, most of all where that element is among its competing phases.", "Plain r²SCAN's moments in the antiferromagnetic metals that we tested were about right where the measured ones are large, but 1 to 2 μB too high where those are about 2 μB or less. Plain r²SCAN also gives moments, small or large, to many metals that have no magnetic order."], "caution": "Some of these results are doubtful; see the notes after them.", "values": {"magnetic_order": "antiferromagnetic", "kind_of_order_is_decided_in_this_method": true, "net_moment_μB_per_formula_unit": 0.0, "site_moments_μB": {"Ta": [0.08, -0.08], "Nb": [0.1, -0.1], "Co1": [1.32, -1.32], "Co2": [1.32, -1.32], "Co3": [1.68, -1.68], "Co4": [1.67, -1.67]}, "with_spin_orbit": {"sizes_of_spin_moments_μB": {"Co": {"from": 1.32, "to": 1.67}}}, "without_it_on_the_same_k_points": {"sizes_of_spin_moments_μB": {"Co": {"from": 1.33, "to": 1.68}}}, "list_of_orders": [{"order": "the ground state's order (spins opposed in none of the Co4–Co4 pairs at 2.40 Å, none of the Co2–Co4 pairs at 2.45 Å, none of the Co3–Co4 pairs at 2.50 Å and all of the Co2–Co4 pairs at 2.82 Å)", "energy_meV_per_magnetic_atom": -17.1}, {"order": "parallel spins", "energy_meV_per_magnetic_atom": 0}, {"order": "spins opposed in none of the Co4–Co4 pairs at 2.40 Å, none of the Co2–Co4 pairs at 2.45 Å, half of the Co3–Co4 pairs at 2.50 Å and none of the Co2–Co4 pairs at 2.82 Å", "energy_meV_per_magnetic_atom": 57}, {"order": "spins opposed in all of the Co4–Co4 pairs at 2.40 Å, half of the Co2–Co4 pairs at 2.45 Å, none of the Co3–Co4 pairs at 2.50 Å and half of the Co2–Co4 pairs at 2.82 Å", "energy_meV_per_magnetic_atom": 97}]}, "structure": {"cell": {"a": 4.193, "b": 5.04, "c": 4.702}, "sites": [["Ta", "1a", 0, 0, 0], ["Nb", "1d", 0.5, 0.5, 0.2365], ["Co", "1b", 0, 0.5, 0.9257], ["Co", "1c", 0.5, 0, 0.3099], ["Co", "2g", 0, 0.2601, 0.4748], ["Co", "2h", 0.5, 0.2382, 0.7631]], "relaxed_in": "r²SCAN", "starting_structure": "a calculated one from the Open Quantum Materials Database"}, "ground_state": {"method": "r²SCAN", "program": "dft", "energy_above_hull_meV_per_atom": 37}, "notes_on_the_results": {"notes": ["By their coarse meshes of k-points, the list's energies can be several meV off.", "Spins are parallel out to 2.64 Å, and opposed in all of the Co2–Co4 pairs at 2.84 Å and in all of the Co1–Co3 pairs at 2.85 Å.", "This is the lowest state found from 35 collinear starts. The list's distances and energies, per Co, are from rougher runs with fewer k-points, on the structure relaxed from parallel spins. With the two compared states relaxed and with the full k-points, this state lies 22 meV per Co below parallel spins. The list leaves out further states, from +75 up."]}}